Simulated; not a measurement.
{"formula": "TiSe5", "space_group": "Cmcm", "property": "Seebeck coefficient against doping and temperature", "of": {"carriers": "electrons"}, "method": {"name": "Boltzmann equation at a constant relaxation time, on HSE06's bands with spin–orbit coupling, as our own script fitted them to its levels and r²SCAN's", "program": "The DFT code and BoltzTraP2 26.3.1", "known_error": "In our tests on five undoped semimetals at 300 K, it had the wrong sign in two, and missed the measured coefficients by 8 to 79 μV/K, while it gave another, Fe₂VAl, a false gap of about 1 eV. In later tests with the DFT code on ScAs and WSi₂, whose bands overlap by over 1 eV, it had the right signs, and missed their small coefficients by up to 7 μV/K. In our tests on 16 doped crystals with gaps under 1 eV in r²SCAN, it missed 66 measured coefficients by 20 μV/K in the median, and nine in ten by under 70."}, "notes": ["BoltzTraP2 interpolated the bands from 778 k-points that symmetry leaves distinct, and misses further points near the edges by about 2 meV.", "Each mass is that of one parabolic band with as many electrons and the same conductivity or Seebeck coefficient. Those are of the electrons alone, and count the undoped crystal's own among them.", "While one sign of carrier conducts, the coefficient depends on how the relaxation time changes with energy, and not on its length. The second set of values has scattering in proportion to the density of states, which in doped crystals missed measurements by more, nearly always falling short, and sometimes had the wrong sign.", "Doping only moves the Fermi level in the static crystal's bands, which is crude at 10²¹ per cm³. Phonon drag and polarons are left out, and whether the crystal can be so doped or so heated isn't calculated."], "caution": "Some of these results are doubtful; see the notes after them.", "structure": {"cell": {"a": 3.565, "b": 13.451, "c": 12.183}, "sites": [["Ti", "4c", 0, 0.1819, 0.25], ["Se", "4c", 0, 0.8249, 0.25], ["Se", "8f", 0, 0.284, 0.0634], ["Se", "8f", 0, 0.4314, 0.6543]], "relaxed_in": "r²SCAN+rVV10", "starting_structure": "a calculated one, made by putting other elements into a structure from the Materials Project or the Crystallography Open Database and relaxing it with the learned potential PET-OMat"}, "values": {"net_doping_per_cm3": [1e+18, 1e+19, 1e+20, 1e+21], "seebeck_coefficient_microvolt_per_K": {"300 K": [-251, -236, -109, -30], "600 K": [-52, -174, -186, -66], "900 K": [-42, -81, -207, -97]}, "seebeck_coefficient_with_scattering_by_density_of_states_microvolt_per_K": {"300 K": [-31, -174, -24, 13], "600 K": [101, 28, -83, -1], "900 K": [100, 89, -36, -18]}, "seebeck_coefficient_by_axis_microvolt_per_K": {"a": {"300 K": [-317, -240, -108, -20], "600 K": [-123, -221, -182, -48], "900 K": [-88, -125, -206, -77]}, "b": {"300 K": [-133, -226, -113, -64], "600 K": [-80, -189, -218, -111], "900 K": [-152, -187, -270, -150]}, "c": {"300 K": [-104, -227, -110, -54], "600 K": [63, -69, -198, -101], "900 K": [30, -6, -207, -135]}}, "conductivity_over_relaxation_time_1e18_per_ohm_m_s": {"300 K": [0.55, 3.4, 25, 140], "600 K": [3.8, 4.5, 22, 140], "900 K": [9.7, 9.9, 20, 120]}, "conductivity_over_relaxation_time_by_axis_1e18_per_ohm_m_s": {"a": {"300 K": [1.1, 7.8, 59, 300], "600 K": [7.0, 9.3, 50, 270], "900 K": [18, 19, 43, 240]}, "b": {"300 K": [0.0081, 0.039, 0.27, 2.9], "600 K": [0.048, 0.056, 0.27, 2.8], "900 K": [0.11, 0.12, 0.29, 2.7]}, "c": {"300 K": [0.5, 2.4, 17, 130], "600 K": [4.4, 4.2, 16, 130], "900 K": [11, 11, 17, 130]}}, "undoped_seebeck_coefficient_microvolt_per_K": {"300 K": -44, "600 K": -35, "900 K": -37}, "undoped_seebeck_coefficient_with_scattering_by_density_of_states_microvolt_per_K": {"300 K": 144, "600 K": 107, "900 K": 100}, "undoped_seebeck_coefficient_by_axis_microvolt_per_K": {"a": {"300 K": -168, "600 K": -107, "900 K": -83}, "b": {"300 K": 77, "600 K": -66, "900 K": -147}, "c": {"300 K": 127, "600 K": 76, "900 K": 34}}, "undoped_conductivity_over_relaxation_time_1e18_per_ohm_m_s": {"300 K": 0.43, "600 K": 3.8, "900 K": 9.7}, "undoped_conductivity_over_relaxation_time_by_axis_1e18_per_ohm_m_s": {"a": {"300 K": 0.74, "600 K": 6.9, "900 K": 18}, "b": {"300 K": 0.0082, "600 K": 0.048, "900 K": 0.11}, "c": {"300 K": 0.53, "600 K": 4.5, "900 K": 11}}, "undoped_carriers_of_each_sign_per_cm3": {"300 K": 5.9e+17, "600 K": 7e+18, "900 K": 2.2e+19}, "fermi_level_above_the_conduction_band_bottom_eV": {"300 K": [-0.07, -0.01, 0.09, 0.3], "600 K": [-0.1, -0.07, 0.05, 0.28], "900 K": [-0.13, -0.12, 0.0, 0.25]}, "conductivity_mass_in_electron_masses": {"300 K": [0.08, 0.083, 0.11, 0.2], "600 K": [0.11, 0.11, 0.13, 0.21], "900 K": [0.15, 0.15, 0.16, 0.23]}, "seebeck_mass_in_electron_masses": {"300 K": [0.62, 0.62, 0.86, 1.0], "600 K": [0.83, 0.84, 0.95, 1.1], "900 K": [0.99, 0.99, 1.0, 1.2]}, "highest_power_factor_over_relaxation_time_1e10_W_per_m_K2_s": {"300 K": 37, "600 K": 87, "900 K": 130}, "doping_at_that_power_factor_per_cm3": {"300 K": 2e+20, "600 K": 2e+20, "900 K": 4e+20}, "seebeck_coefficient_at_that_power_factor_microvolt_per_K": {"300 K": -87, "600 K": -136, "900 K": -146}, "with_a_coefficient_of_at_least_100_microvolt_per_K": {"highest_power_factor_over_relaxation_time_1e10_W_per_m_K2_s": {"300 K": 34}, "doping_at_that_power_factor_per_cm3": {"300 K": 1e+20}, "seebeck_coefficient_at_that_power_factor_microvolt_per_K": {"300 K": -100}}, "gap_of_these_bands_eV": 0.13}, "ground_state": {"method": "r²SCAN+rVV10", "program": "dft", "energy_above_hull_meV_per_atom": 4, "magnetic_order": "none"}, "notes_on_the_results": {"notes": ["The bands are r²SCAN's, corrected by a fit to HSE06's own levels at 48 k-points. Near the edges the fit misses a point that is left out of it by about 10 meV, on average.", "The bands have a gap of 0.13 eV, against a gap of 0.09 eV in r²SCAN with spin–orbit coupling. A narrow gap or an overlap can change much with the method, and these results with it. HSE06 was made self-consistent on a thin k-mesh, which can widen a narrow gap by about 0.05 eV.", "Within 0.3 eV of their bottom, the conduction bands have minima at a point near k = (0.03, 0.51, 0) (2 valleys), at a point near k = (0.11, 0.76, 0.5) (2 valleys, 0.12 eV higher), at a point near k = (0.11, 1, 0.5) (2 valleys, 0.24 eV higher) and at a point near k = (0.26, 1, 0) (2 valleys, 0.26 eV higher). Here k is in the reciprocal axes of the conventional cell. Near the conduction band's bottom the fit misses one of HSE06's own levels by 34 meV, so a valley there may be only the fit's, and the electrons' masses and coefficients may be well off. Valleys with a barrier of under 15 meV between them count as one.", "If the real crystal has a gap, even HSE06 may leave it too narrow or closed, since the structure was relaxed without one, which can move the bonds that set it.", "The undoped crystal's own electrons and holes change the coefficient by 10 μV/K or more up to 10¹⁸ per cm³ at 300 K, up to 10¹⁹ at 600 K and up to 10²⁰ at 900 K, and the second set's often at heavier doping and lower temperature too. Those values hang on the gap, and on giving electrons and holes the same relaxation time.", "The undoped values hang on the gap, and the coefficient above all on the assumption that electrons and holes have the same relaxation time. At 300, 600 and 900 K the two sets disagree even in its sign, so the bands alone don't settle it.", "The values without an axis are for grains of all orientations side by side. It can conduct under 5% as well along b as it does at best, so the coefficient there is of little use, and a few carriers of the other sign can set it.", "The highest power factor is sought among the dopings of 10¹⁷ to 10²¹ per cm³ that give the coefficient the carriers' own sign, and leave the Fermi level within 0.5 eV of the gap. At 300 K its coefficient is under 100 μV/K in size, so the carriers' own conduction of heat would leave a poor thermoelectric.", "The remaining notes are on the crystal's structure and ground state.", "The ground state's bands, in r²SCAN+rVV10, touch or overlap only slightly, and that functional can close a real gap."]}, "run_times": {"this_property": ["r²SCAN single point, 2 runs (12 atoms): 11 s (40 k-points) and 23 s (225 k-points) on 4 vCPUs (AMD EPYC).", "r²SCAN single point with band energies, 3 runs (12 atoms, 80 k-points): from 13 s (bands at 74 k-points) to 33 s (bands at 501 k-points) on 16 vCPUs (AMD EPYC), summing to 64 s.", "r²SCAN single point with band energies, 2 runs (12 atoms, 80 k-points): 19 s (bands at 36 k-points) and 24 s (bands at 44 k-points) on 4 vCPUs (AMD EPYC).", "r²SCAN+SOC single point with band energies, 16 runs (12 atoms, 80 k-points): from 26 s (bands at 6 k-points) to 57 s (bands at 64 k-points) on 16 vCPUs (AMD EPYC), summing to 12 min.", "Gaussian-process model of a hybrid's correction to the bands, 4 runs: 3 to 4 s each on 4 vCPUs (Intel Xeon), summing to 15 s.", "HSE06+SOC single point with band energies, 4 runs (12 atoms, 12 k-points, light settings): from 1.7 min (bands at 9 k-points) to 2.9 min (bands at 12 k-points) on 32 vCPUs (AMD EPYC), summing to 8.6 min.", "BoltzTraP2, band interpolation and Boltzmann transport (12 atoms, 8 bands, 778 irreducible k-points): 28 s on 4 vCPUs (Intel Xeon).", "BoltzTraP2, band interpolation and search for valleys (12 atoms, 8 bands, 778 irreducible k-points): 22 s on 4 vCPUs (Intel Xeon).", "Together these used 8.3 vCPU-hours."]}}